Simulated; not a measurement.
{"formula": "Rb2KAlAs2", "space_group": "Ibam", "property": "relaxed structure and formation energy", "method": {"name": "r²SCAN+rVV10", "program": "dft"}, "notes": ["A learned potential took the relaxation's first steps, and DFT finished it. No distortion of lower symmetry was looked for, except any that an order of spins or orbitals brings, so the crystal may be unstable against one.", "The hull is built from a list of measured and predicted phases of these elements, in the same method. Most of those were relaxed by a learned potential and then loosely by DFT, which in a few left the potential's cell as it was.", "The formation energy is relative to bcc Rb, bcc K, fcc Al and grey As.", "Our list of phases has no other structure of this formula, so none was compared."], "caution": "Some of these results are doubtful; see the notes after them.", "structure": {"cell": {"a": 7.636, "b": 15.04, "c": 6.67}, "sites": [["Rb", "8j", 0.231, 0.3225, 0], ["K", "4a", 0, 0, 0.25], ["Al", "4b", 0.5, 0, 0.25], ["As", "8j", 0.1795, 0.5892, 0]], "relaxed_in": "r²SCAN+rVV10", "before_relaxation": {"source": "a calculated one from the Open Quantum Materials Database", "space_group": "Ibam", "cell": {"a": 7.876, "b": 15.247, "c": 6.782}, "sites": [["Rb", "8j", 0.2135, 0.3214, 0], ["K", "4a", 0, 0, 0.25], ["Al", "4b", 0.5, 0, 0.25], ["As", "8j", 0.1793, 0.5867, 0]]}}, "values": {"formation_energy_eV_per_atom": -0.666, "energy_above_hull_meV_per_atom": 0, "cohesive_energy_eV_per_atom": 2.74, "band_gap_eV": 0.99, "gap_is_direct": true, "least_direct_gap_eV": 0.99, "density_g_per_cm3": 3.35, "volume_Å3_per_atom": 31.92, "magnetic_order": "none", "dimensions_of_bonding": 3, "is_polar": false, "nearest_neighbours_Å": {"Al–As": 2.54, "K–As": 3.25, "Rb–As": 3.4}, "neighbours": {"Rb": "4 As (1 at 3.40, 1 at 3.58 and 2 at 3.61 Å) and 2 Al at 3.61 Å [RbAs₄, with angles of 76, 112, 124 and 135°; 1 more As at 4.03 Å]", "K": "4 As at 3.25 Å [KAs₄, with angles of 82, 118 and 131°]", "Al": "4 As at 2.54 Å [AlAs₄ tetrahedron, angles 98 to 116°]", "As": "2 Al at 2.54 Å (82° apart), 2 K at 3.25 Å and 4 Rb (1 at 3.40, 1 at 3.58 and 2 at 3.61 Å)"}, "shortest_distances_of_other_pairs_Å": {"K–K": 3.34, "Al–Al": 3.34, "Rb–K": 3.76, "K–Al": 3.82, "Rb–Rb": 4.0}, "lowest_mixture_of_other_formulas": [{"formula": "Rb6AlAs3", "space_group": "P2_1/m", "share_of_atoms": 0.37, "formation_energy_eV_per_atom": -0.588, "structure_is_by_analogy": true}, {"formula": "K3AlAs2", "space_group": "Ibam", "share_of_atoms": 0.333, "formation_energy_eV_per_atom": -0.669, "structure_is_by_analogy": true}, {"formula": "Rb3Al2As3", "space_group": "P2_1/m", "share_of_atoms": 0.296, "formation_energy_eV_per_atom": -0.719, "structure_is_by_analogy": true}], "energy_above_that_mixture_meV_per_atom": -12}, "notes_on_the_results": {"notes": ["Through its 4 As, Al shares edges with 2 Al. That count leaves out Rb and K.", "The K₃AlAs₂ in the mixture lies 3 meV per atom below a measured form, which is in space group P-1 (COD 8104374).", "The relaxed crystal is itself among the listed phases, one from Alexandria.", "No moments survive from a start with parallel spins.", "The band gap is direct, at Γ.", "At its size, the gap in r²SCAN+rVV10 is typically 20 to 40% too narrow, by our tests, and can be under half the real one."], "on_the_method": {"known_error": "On compounds with a large volume per atom in our tests, it missed measured formation enthalpies by 0.06 eV per atom and volumes by 1.7% on average. Its competing phases and elements may have used any of our builds. Put on one zero, their energies agreed within 0.13 meV per atom in nine of ten, but about one magnetic run in fifty ended in another state."}}, "run_times": {"relaxation_and_ground_state": ["The learned potential PET-MAD, first guess at the structure, which DFT may not use (12 atoms): 11 s on 4 vCPUs (Intel Xeon).", "r²SCAN+rVV10 single point, 2 runs (12 atoms): 18 s (96 k-points) and 22 s (32 k-points, spin-polarised) on 4 vCPUs (Intel Xeon).", "r²SCAN+rVV10 relaxation (12 atoms, 48 k-points, 6 steps): 9 s on 16 vCPUs (Intel Xeon).", "r²SCAN+rVV10 single point with band energies (12 atoms, 72 k-points, bands at 80 k-points): 12 s on 16 vCPUs (Intel Xeon).", "r²SCAN+rVV10 single point with band energies, 2 runs (12 atoms, 72 k-points): 17 s (bands at 16 k-points) and 17 s (bands at 7 k-points) on 4 vCPUs (Intel Xeon).", "Together these used 11 vCPU-minutes."]}}